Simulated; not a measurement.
{"formula": "Fr2LiAlBi2", "space_group": "Ibam", "property": "relaxed structure and formation energy", "method": {"name": "r²SCAN+rVV10", "program": "our DFT code", "known_error": "On compounds with a large volume per atom in our tests, it missed measured formation enthalpies by 0.06 eV per atom and volumes by 1.7% on average."}, "notes": ["A learned potential took the relaxation's first steps, and DFT finished it. No distortion of lower symmetry was looked for, except any that an order of spins or orbitals brings, so the crystal may be unstable against one.", "The values with spin–orbit coupling rest on a further run, with no atom moved. All the others leave it out. In our tests on six compounds, our DFT code and VASP differed by 0.01 eV per atom on average in the coupling's effect on the formation energy.", "The hull is built from a list of measured and predicted phases of these elements, in the same method. Most of those were relaxed by a learned potential and then loosely by DFT, which in a few left the potential's cell as it was.", "Our list of phases has no other structure of this formula, so none was compared.", "Nearly all the compounds of Fr from which the hull is built are copies of like elements' compounds, so a missing competing phase is likelier than usual.", "Francium has no stable isotope, so this crystal is radioactive.", "Its two gaps alone don't show whether spin–orbit coupling has inverted the bands.", "Without spin–orbit coupling, the gap in r²SCAN+rVV10 of a compound of Pb, Bi or Po can be far wider than the real one, as it is in PbTe and Bi₂Te₃.", "With spin–orbit coupling a gap in r²SCAN+rVV10 is usually too narrow, unless the bands are inverted, so it needn't be nearer the real one than the gap without."], "structure": {"cell": {"a": 7.115, "b": 17.769, "c": 7.059}, "sites": [["Fr", "8j", 0.2308, 0.1739, 0], ["Li", "4a", 0, 0, 0.25], ["Al", "4b", 0.5, 0, 0.25], ["Bi", "8j", 0.2257, 0.4151, 0]], "relaxed_in": "r²SCAN+rVV10", "before_relaxation": {"source": "a guess, made by putting other elements into another crystal's structure, with its cell estimated from like compounds, by learned potentials and a fit to DFT's volumes", "space_group": "Ibam", "cell": {"a": 7.192, "b": 17.813, "c": 7.192}, "sites": [["Fr", "8j", 0.235, 0.1713, 0], ["Li", "4a", 0, 0, 0.25], ["Al", "4b", 0.5, 0, 0.25], ["Bi", "8j", 0.2266, 0.4133, 0]]}}, "values": {"formation_energy_eV_per_atom": -0.51, "energy_above_hull_meV_per_atom": 0, "band_gap_eV": 0.81, "gap_is_direct": false, "least_direct_gap_eV": 0.87, "density_g_per_cm3": 6.68, "volume_Å3_per_atom": 37.18, "magnetic_order": "none", "formation_energy_with_spin_orbit_eV_per_atom": -0.498, "band_gap_with_spin_orbit_eV": 0.26, "least_direct_gap_with_spin_orbit_eV": 0.33, "dimensions_of_bonding": 3, "is_polar": false, "nearest_neighbours_Å": {"Al–Bi": 2.82, "Li–Bi": 3.03, "Fr–Bi": 3.86}, "neighbours": {"Fr": "6 Bi at 3.86 to 4.61 Å, 2 Li at 3.92 Å, 2 Al at 4.04 Å and 6 Fr (2 at 4.45, 2 at 4.47 and 2 at 4.82 Å)", "Li": "4 Bi at 3.03 Å, 2 Li at 3.53 Å, 2 Al at 3.56 Å and 4 Fr at 3.92 Å", "Al": "4 Bi at 2.82 Å, 2 Al at 3.53 Å, 2 Li at 3.56 Å and 4 Fr at 4.04 Å", "Bi": "2 Al at 2.82 Å, 2 Li at 3.03 Å and 5 Fr at 3.86 to 4.29 Å [1 more Fr at 4.61 Å]"}, "lowest_mixture_of_other_formulas": [{"formula": "FrBi", "space_group": "P2_1/c", "share_of_atoms": 0.444, "formation_energy_eV_per_atom": -0.482, "structure_is_by_analogy": true}, {"formula": "Li3Bi", "space_group": "Fm-3m", "share_of_atoms": 0.222, "formation_energy_eV_per_atom": -0.62, "structure_is_from": "the Materials Project"}, {"formula": "Fr6AlBi3", "space_group": "P2_1/m", "share_of_atoms": 0.185, "formation_energy_eV_per_atom": -0.493, "structure_is_by_analogy": true}, {"formula": "Al", "share_of_atoms": 0.148}], "energy_above_that_mixture_meV_per_atom": -67}, "notes_on_the_results": {"notes": ["The formation energy is relative to bcc Fr (a calculated form, as the solid has never been made), bcc Li, fcc Al and rhombohedral Bi.", "The relaxed crystal is itself among the listed phases, one built by analogy with a form of Cs₂LiAlBi₂.", "No moments survive from a start with parallel spins.", "The band gap is indirect, from the zone-boundary point k = (0, 1, 0) to Γ. The least direct gap lies at Γ. Here k is in the reciprocal axes of the conventional cell."]}, "run_times": {"relaxation_and_ground_state": ["The learned potential PET-MAD, first guess at the structure, which DFT may not use (12 atoms): 10 s on 4 vCPUs (AMD EPYC).", "Our DFT code, r²SCAN+rVV10 single point, 2 runs (12 atoms): 67 s (32 k-points) and 2.1 min (24 k-points, spin-polarised) on 4 vCPUs (Intel Xeon).", "Our DFT code, r²SCAN+rVV10 relaxation, 2 runs (12 atoms): 49 s (120 k-points, 2 steps) and 1.7 min (36 k-points, 10 steps) on 16 vCPUs (Intel Xeon).", "Our DFT code, r²SCAN+rVV10 single point with band energies, 2 runs (12 atoms, 72 k-points): 15 s (bands at 78 k-points) and 20 s (bands at 26 k-points) on 16 vCPUs.", "Our DFT code, r²SCAN+rVV10+SOC single point with band energies, 2 runs (12 atoms, 32 k-points): 2.5 min (bands at 10 k-points) and 4.3 min (with a search for the band edges over many further k-points) on 16 vCPUs.", "Together these used 2.9 vCPU-hours."]}}